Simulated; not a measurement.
{"formula": "Li2U3O7(PO4)2", "space_group": "I4_1/amd", "property": "refractive index and optical absorption", "method": {"name": "r²SCAN with spin–orbit coupling, by independent particles, with the shift that would give HSE06's gap without the coupling, and without excitons, local fields or phonons", "program": "dft", "known_error": "In our tests it missed 15 measured gaps of compounds of Tl, Pb or Bi by 0.4 eV on average, mostly too low, and eight refractive indices were 4% too high."}, "notes": ["Each transition is smeared by 0.1 eV, which limits how well an onset is placed.", "The onsets share the error of HSE06's gap.", "The remaining notes are on the crystal's structure and ground state.", "Where empty 5f levels set the gap, that in r²SCAN can be far narrower than a hybrid functional's, and we haven't tested it against measurement.", "With spin–orbit coupling a gap in r²SCAN is usually too narrow, so it needn't be nearer the real one than the gap without."], "caution": "The crystal's structure or ground state is in some doubt; see the notes after the results.", "values": {"refractive_index_at_long_wavelengths": 1.76, "electronic_permittivity": 3.09, "refractive_index_at_589_nm": 1.79, "refractive_index_at_589_nm_by_polarisation": {"across c": 1.75, "along c": 1.86}, "birefringence_at_long_wavelengths": 0.096, "birefringence_at_589_nm": 0.109, "abbe_number": 33, "onset_of_direct_absorption_at_1_per_μm_eV": 4.22, "onset_above_band_gap_eV": 0.11, "onset_of_direct_absorption_at_10_per_μm_eV": 4.82, "direct_absorption_at_589_nm_per_μm": 0, "efficiency_of_an_ideal_solar_cell_0.5_μm_thick_by_direct_absorption_percent": 0.0}, "structure": {"origin_choice": 2, "cell": {"a": 7.146, "c": 25.244}, "sites": [["Li", "8e", 0, 0.25, 0.0605], ["U", "4a", 0, 0.75, 0.125], ["U", "8e", 0, 0.25, 0.2913], ["P", "8e", 0, 0.25, 0.1634], ["O", "4b", 0, 0.25, 0.375], ["O", "8e", 0, 0.25, 0.8049], ["O", "16h", 0, 0.0016, 0.7116], ["O", "16h", 0, 0.0788, 0.1266], ["O", "16h", 0, 0.0823, 0.5481]], "relaxed_in": "r²SCAN", "starting_structure": "a measured one from the Crystallography Open Database"}, "ground_state": {"method": "r²SCAN", "program": "dft", "energy_above_hull_meV_per_atom": 0, "magnetic_order": "none"}, "notes_on_the_results": {"notes": ["Every transition is moved up by 1.85 eV, which without the coupling would make the least direct gap 4.54 eV, as in HSE06. The coupling narrows r²SCAN's least direct gap by 0.35 eV, to 2.34 eV, which the shift makes 4.19 eV. It narrows r²SCAN's band gap by 0.35 eV, and the same change turns the 4.46 eV in HSE06 into 4.12 eV.", "The polarisations' onsets lie close together: their spread, from where one reaches 1 per μm to where all do, is 0.01 eV.", "Up to 11 eV, the mean ε₂, smoothed by 0.1 eV, has peaks of 1.8 at 5.2 eV, 1.2 at 7.1 eV and 2.3 at 9.7 eV.", "Without the coupling, by the same functional and shift, absorption would reach 1 per μm at 4.61 eV, which is 0.15 eV above its band gap of 4.46 eV; the index at 589 nm would be 1.79; the Abbe number would be 33.2; a film's efficiency would be 0.0%.", "Local fields, which are strong in a molecule or a molecular ion, would lower the index most along its bonds, and can halve the birefringence. With an empty 5f shell, the real absorption can begin far under HSE06's gap. UO₃'s begins about 1 eV under it (Wei et al., Chem. Sci. 16, 6744, 2025), and uranyl salts absorb from 2.5 eV (Skrodzki et al., Sci. Rep. 8, 11629, 2018), though our HSE06 gives UO₂F₂ a gap of 5.0 eV. r²SCAN misplaces the f levels of uranium, so the transitions from or to them are unreliable.", "A uranyl group also absorbs light from about 2.5 eV (Skrodzki et al., 2018, Sci. Rep. 8, 11629), by an excitation within the group, which a band gap leaves out.", "The remaining notes are on the crystal's structure and ground state.", "The ground state's band edges weren't searched for again with spin–orbit coupling, so its gap with that may be too wide."]}, "run_times": {"this_property": ["r²SCAN single point (44 atoms, 25 k-points): 31 s on 4 vCPUs (AMD EPYC).", "HSE06 single point with band energies (44 atoms, 25 k-points, bands at 5 k-points): 4.7 min on 32 vCPUs (AMD EPYC).", "r²SCAN+SOC single point with band energies (44 atoms, 25 k-points, with a search for the band edges over many further k-points): 33 s on 16 vCPUs (AMD EPYC).", "r²SCAN+SOC single point with independent-particle optics (44 atoms, 32 k-points, 864-point k-mesh for the optics, 414 empty bands): 1.9 h on 32 vCPUs (AMD EPYC).", "r²SCAN single point with independent-particle optics (44 atoms, 32 k-points, 864-point k-mesh for the optics, 355 bands): 2.9 min on 16 vCPUs (AMD EPYC).", "r²SCAN single point with independent-particle optics (44 atoms, 32 k-points, 355 bands, k·p interpolation between the k-points): 4.2 min on 4 vCPUs (AMD EPYC).", "Together these used 64 vCPU-hours."]}}